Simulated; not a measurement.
{"property": "adsorption energy", "adsorbate": "SiF4", "adsorbate_name": "silicon tetrafluoride", "adsorbate_formula": "F4Si", "surface": "bare W(110)", "series": ["Adsorption of the compounds SiX4 on bare W(110), changing the ligands", "Adsorption of the compounds MF4 on bare W(110), changing the central atom M", "Adsorption of SiF4 on the close-packed faces of bare metals, changing the metal", "Adsorption of SiF4 on the metals, nitrides and oxides that meet in selective deposition, changing the surface"], "definition": "The energy of the slab with one adsorbate, less those of the relaxed clean slab and the free adsorbate, so that a negative one means binding. It has no zero-point, thermal or spin–orbit term.", "method": "Plane-wave PAW DFT, with a dipole correction and Gaussian smearing of 0.2 eV, extrapolated to none. r²SCAN+rVV10 relaxed the slabs at a cutoff of 570 eV with a Γ-centred 3×3 mesh. rev-vdW-DF2 and vdW-DF2 each relaxed the lowest structure and its references again, with no search of its own (so a looser form may be lower in it) and with the slab scaled to its own lattice, at 510 eV (570 for vdW-DF2). The free adsorbate is in a box, at Γ with 0.01 eV of smearing. The DFT code's cutoffs are the middle of a smooth edge, and its single points have its search for lower electronic states. The slab's runs have no spin.", "slab": "The slab was cut from the bulk crystal, with 4 atomic layers. The lowest 2 are held at the bulk's places. Its cell has 64 W, and one adsorbate on one side, which is 0.88 per nm².", "search": "The learned potential PET-MAD with D3 and another learned potential proposed poses from 208 starts and 48 further moves. DFT took a few steps in 13 trials, and went on to relax 5. The search was for the whole molecule, and didn't look for its reactions, whose products may lie much lower. Starts were put in contact, so a barrier may lie between the gas and a structure here.", "known_errors": "Against 16 measured energies of NH₃ and small organic molecules on Cu, Ag, Au and Pt, r²SCAN+rVV10 failed our check. It missed them by 0.22 eV on average (31% of their mean), always binding too strongly, and changes between like cases by 0.22 eV (42%). The other methods' errors in the energies were 11% in rev-vdW-DF2, 34% in vdW-DF2 and 55% in RPBE (4 cases). None of those adsorbates had F or Si. Against the RPA on its own structures, on Cu, Ru, Mo and TiN, r²SCAN+rVV10 bound molecules more strongly by 0.42 eV on average (44%, in 38 cases), and atoms and radicals by 0.45 eV (12%, in 17). rev-vdW-DF2 did so by 21% and 13%. In 70 random cases, two searches that were at least as thorough as this one differed by over 0.05 eV in five (by up to 1.2 eV, or about 50%), and in a sixth only one of them found a minimum with the molecule whole. So a lower structure is missed in a few per cent or more. In 25 cases, 1.3 to 2 times the area moved the energy by 0.02 eV on average (1%), and 0.19 at most. On ten metallic faces two more held layers moved CO's and O's energies by 0.06 eV on average (2%), and by 0.13 at most.", "doubts": ["Some of these results are doubtful; see the notes after them."], "adsorption_energy_eV": {"r²SCAN+rVV10": -0.92, "rev-vdW-DF2": -0.73, "vdW-DF2": -0.31}, "agreement": "The 3 functionals agree on the sign. They span 0.61 eV, or 66% of r²SCAN+rVV10's value.", "lower_product_from_another_start": {"about": "So in r²SCAN+rVV10 the whole adsorbate is at best metastable. The barrier to this wasn't calculated and may be high, and other products may lie lower.", "binding": "It is split into F3Si (bonded to the surface's W) and F (bonded to the surface's W). Within the adsorbate 1 Si–F bond opened.", "energy_from_the_same_zero_eV": {"r²SCAN+rVV10": -1.27, "rev-vdW-DF2": -1.05, "vdW-DF2": -0.71}}, "in_r²SCAN+rVV10": {"geometry": {"about": "A bond here is a distance within 0.4 Å of the sum of two covalent radii, or 0.3 Å with H.", "binding": "Its Si is bonded to 1 W of the surface; 3 of its F are each bonded to 1 W of the surface.", "bonds_to_the_surface": {"adsorbate Si (which had bonds to 4 F) to surface W": {"ang": [2.55], "bond_index_ICOBI": [0.58]}, "adsorbate F (which had bonds to 1 Si) to surface W": {"ang": [2.12, 2.12, 2.22], "bond_index_ICOBI": [0.3, 0.3, 0.22]}}, "height_of_its_lowest_F_over_the_outermost_W_ang": 2.19, "its_most_changed_bonds_free_and_adsorbed_ang": {"Si–F": [[1.559, 1.845], [1.559, 1.841], [1.559, 1.7], [1.559, 1.58]]}, "largest_move_in_the_slab_but_for_H_ang": {"W": 0.13}, "shortest_distance_to_its_periodic_images_ang": 8.24}, "parts_of_the_energy_eV": {"straining_the_slab": 0.26, "straining_the_adsorbate": 5.49, "joining_the_two_in_those_shapes": -6.67}, "rVV10's_term_within_the_whole_eV": -0.39, "bader_charges_e": {"net_on_the_adsorbate's_atoms": -1.16, "at_its_closest_bonds_before_and_after": {"adsorbate Si (which had bonds to 4 F)": [3.4, 2.19], "adsorbate F (which had bonds to 1 Si)": [-0.85, -0.82], "surface W": [-0.06, 0.03]}}, "dipole_of_the_free_adsorbate_debye": 0.0, "work_function_clean_and_covered_eV": [4.99, 5.41], "d_band_centre_of_the_clean_site_from_the_fermi_level_eV": {"W": 0.0}, "vibrations": {"about": "Harmonic and unscaled. The slab is fixed. Modes against the surface are rough, and those under 100 cm⁻¹ aren't listed.", "free_per_cm": [1028, 1026, 1025, 790, 381, 380, 380, 260, 259], "adsorbed_per_cm": [920, 624, 478, 469, 403, 383, 305, 278, 271, 233, 158, 150, 137, 114], "change_of_zero_point_energy_on_adsorption_eV": -0.03}, "other_relaxed_structures": [{"binding": "No atom of it is within bonding distance of the surface, and it has no ordinary hydrogen bond.", "energy_from_the_same_zero_eV": -0.34}], "structure": {"about": "In Å, from the slab's nearest atom, with z along the outward normal.", "cell_ang": [[10.951, 0.0, 0.0], [-3.65, 10.325, 0.0], [0.0, 0.0, 24.0]], "adsorbate": ["Si -1.68 1.56 2.08", "F -3.30 2.44 2.07", "F -2.66 0.18 2.09", "F -0.32 0.32 2.07", "F -1.43 1.91 3.60"], "nearest_atoms_of_the_slab": ["W 0.00 0.00 0.00", "W -3.72 2.63 0.00", "W -2.81 -0.04 -0.11", "W -0.93 2.63 -0.12", "W -1.88 -2.60 -0.15", "W -5.54 -0.01 -0.15", "W 2.70 0.02 -0.13", "W -4.59 5.18 -0.13", "W 1.79 2.60 -0.13", "W -1.86 5.18 -0.13", "W 0.86 -2.57 -0.13", "W -6.42 2.58 -0.13"]}}, "as_the_other_functionals_relaxed_it": {"rev-vdW-DF2": {"lattice_longer_by_percent": 0.3, "bond_from_its_Si_to_W_ang": 2.56}, "vdW-DF2": {"lattice_longer_by_percent": 2.7, "bond_from_its_Si_to_W_ang": 2.61}}, "orbital_levels_from_the_vacuum_eV": {"about": "An empty level within 1.2 eV of the vacuum is left out.", "r²SCAN+rVV10": {"free_adsorbate": {"highest_filled": -11.15}}}, "notes_on_the_results": {"doubts": ["It counts as whole, but has 2 Si–F bonds stretched by over 18%, and so has gone part of the way to a reaction."]}, "runs_below": "They are those on the slab with its adsorbate, and any that ran out of memory. The references' had like inputs, and are left out with their warnings. The first steps were stopped after six on purpose, which the DFT code can call a failure.", "run_times": ["relaxations with a learned potential, and not DFT (69 atoms): 21 s on one shared H100.", "search for poses with the learned potential PET-MAD-S 1.6.0 and D3 (69 atoms): 578 s on 16 vCPUs (AMD EPYC).", "r²SCAN+rVV10 first steps from several poses in the DFT code, 4 runs (69 atoms): 1,029 to 2,822 s each on 8 vCPUs (AMD EPYC).", "r²SCAN+rVV10 relaxation (69 atoms): 426 s on 8 vCPUs (AMD EPYC).", "r²SCAN+rVV10 forces at displaced structures, for vibrations, in the DFT code (69 atoms): 4,232 s on 8 vCPUs (AMD EPYC).", "r²SCAN+rVV10 single point, 3 runs (69 atoms): 444 to 875 s each on 8 vCPUs (AMD EPYC).", "rev-vdW-DF2 relaxation, 2 runs (69 atoms): 260 to 338 s each on 8 vCPUs (AMD EPYC).", "rev-vdW-DF2 single point, 2 runs (69 atoms): 128 to 143 s each on 8 vCPUs (Intel Xeon).", "vdW-DF2 relaxation, 2 runs (69 atoms): 391 to 586 s each on 8 vCPUs (AMD EPYC).", "vdW-DF2 single point, 2 runs (69 atoms): 120 to 144 s each on 8 vCPUs (AMD EPYC)."]}